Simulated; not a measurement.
{"formula": "Ta3NbZn8", "space_group": "P3m1", "property": "orbital make-up of the electronic states", "method": {"name": "r²SCAN, with Löwdin's projections of the states", "program": "our DFT code", "known_error": "In our tests on 61 crystals, our DFT code and VASP agreed within 0.05 eV on a centre and 1 point on a share nine times in ten, but another choice of orbitals often changes a share by 10 to 60% of itself, and typically moves a centre by 0.1 eV, or by 0.3 for an early metal's d and 0.7 for a metal's p."}, "notes": ["Our DFT code projects the states on free atoms' orbitals, made orthogonal by Löwdin's method, and our own script averages over energy, so counts and shares are approximate.", "A shell's centre is the mean energy of the middle 80% of its filled states, over all its element's atoms, and its marks are the means around their 10% and 90% points. Its count includes its share of the bonds, so a formally empty shell has one too.", "In our tests against measurement (in arXiv:1505.05245 and arXiv:2007.11150), r²SCAN put the d states of Zn and Cd 1.6 to 3.2 eV too high.", "Energies are from the Fermi level, and states are counted down to −17 eV. A shell may have gaps between its marks, so its centre is a mean and needn't be a level. Weight in a distant band can pull a mark far out, and the centre too.", "Densities of states are of both spins, and are converged to about 5%, except beside narrow peaks and in dips. Those at the Fermi level are averaged over about 0.1 eV, so beside a steep edge they take in its tail.", "The rest of the states lies in shells that aren't named, such as most elements' outer s, or in no orbital, as between the atoms. Most metals' empty p shells aren't projected on, so their neighbours' counts and shares take in part of that weight.", "These states are calculated without spin–orbit coupling, which would split Ta 5d."], "values": {"filled_shells": {"Ta 5d": {"electrons_per_atom": 4.6, "centre_eV": -1.47, "lower_mark_eV": -5.4, "upper_mark_eV": -0.3}, "Nb 4d": {"electrons_per_atom": 4.8, "centre_eV": -1.43, "lower_mark_eV": -5.2, "upper_mark_eV": -0.3}, "Zn 3d": {"electrons_per_atom": 9.9, "centre_eV": -7.35, "lower_mark_eV": -8.1, "upper_mark_eV": -6.7}}, "states_at_the_fermi_level_per_eV_per_atom": 0.32, "mean_states_per_eV_per_atom_in_ranges_from_the_fermi_level": {"−1.5 to 0 eV": 0.84, "−0.3 to 0 eV": 0.78, "0 to 0.3 eV": 0.19, "0 to 1.5 eV": 0.26}, "shares_at_the_fermi_level_percent": {"Ta 5d": 58, "Nb 4d": 21, "Zn 3d": 3, "the rest": 19}, "states_at_the_fermi_level_per_eV_per_atom_of_its_element": {"Ta 5d": 0.75, "Nb 4d": 0.8, "Zn 3d": 0.013}}, "structure": {"cell": {"a": 5.014, "c": 8.043}, "sites": [["Ta", "1a", 0, 0, 0], ["Ta", "1a", 0, 0, 0.3634], ["Ta", "1b", "1/3", "2/3", 0.4999], ["Nb", "1b", "1/3", "2/3", 0.8638], ["Zn", "1c", "2/3", "1/3", 0.4315], ["Zn", "1c", "2/3", "1/3", 0.9317], ["Zn", "3d", 0.4943, 0.5057, 0.1818], ["Zn", "3d", 0.8391, 0.1609, 0.6813]], "relaxed_in": "r²SCAN", "starting_structure": "a guess, made by putting other elements into another crystal's structure, and relaxing or resizing it with learned potentials"}, "ground_state": {"method": "r²SCAN", "program": "our DFT code", "energy_above_hull_meV_per_atom": 1, "magnetic_order": "none"}, "notes_on_the_results": {"notes": ["Within 1.5 eV of the Fermi level the density of states, per eV and atom and averaged over about 0.1 eV, is highest (1.29) at −0.35 eV. It stays above half of that from −1.08 to −0.12 eV. Within 1.5 eV of the Fermi level it is lowest (0.16) at +0.15 eV."]}, "run_times": {"this_property": ["Our DFT code, r²SCAN single point with density of states (12 atoms, 320 k-points, 1,800-point k-mesh for the density of states): 42 s on 16 vCPUs (AMD EPYC)."]}}